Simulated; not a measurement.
{"series": "The ions of Mo(NtBu)(OH)ₙ, in the gas", "what_changes": "the number of OH ligands, n", "about": "These values are gathered from the members' own records, and the series may have further members that aren't given here. A pair of members is compared in the methods that have both. The methods disagree on it if two put it in opposite orders, each by more than any stated margin, and it's otherwise too close to tell if one is within that margin. Signs are counted likewise. A percentage is null where the mean size is within the margin. Agreement between methods doesn't show that they're right.", "quantities": [{"quantity": "the vertical ionisation energy, in eV", "methods_and_checks": ["Single points in PySCF, in a triple-zeta basis with diffuse functions (quadruple zeta for CCSD(T)), on ωB97X-D3(BJ) structures, with a shared spin–orbit shift and, unless the value is vertical, zero-point energy. A member may never have been made. The check that follows covers only the members that are marked as within it. On 24 measured vertical ionisation energies of transition metals' compounds (d⁰ and d¹⁰ halides and oxides, metallocenes and two carbonyls), ωB97M-V is off by a mean of 0.22 eV (2.3%), which passes the limit of 5% that was set beforehand, as do its trends."], "members": [{"member": "Mo(NtBu)", "note": "The methods disagree on the spin of Mo(NtBu): the quintet is lower in PBE0-D3(BJ) and r²SCAN-D4, by up to 0.35 eV. The relaxed Mo(NtBu) is taken as the triplet in every method. In the reference determinant of B2GP-PLYP-D3(BJ), Mo(NtBu)⁺ at the neutral's structure is a mixture of spins (⟨S²⟩ is 4.17, against 3.75 for a pure quartet), which makes B2GP-PLYP-D3(BJ) less sure. Its own record has more doubts.", "ωB97M-V": 6.01, "PBE0-D3(BJ)": 5.67, "r²SCAN-D4": 5.54, "B2GP-PLYP-D3(BJ)": 6.03, "CCSD(T)": 6.06}, {"member": "Mo(NtBu)(OH)", "note": "In the reference determinant of B2GP-PLYP-D3(BJ), Mo(NtBu)(OH)⁺ at the neutral's structure is a mixture of spins (⟨S²⟩ is 2.32, against 2.00 for a pure triplet), which makes B2GP-PLYP-D3(BJ) less sure.", "ωB97M-V": 7.39, "PBE0-D3(BJ)": 7.47, "r²SCAN-D4": 7.58, "B2GP-PLYP-D3(BJ)": 7.57, "CCSD(T)": 7.57}, {"member": "Mo(NtBu)(OH)2", "note": "The methods disagree on the spin of Mo(NtBu)(OH)2: the triplet is lower in PBE0-D3(BJ) and r²SCAN-D4, by up to 0.09 eV. The relaxed Mo(NtBu)(OH)2 is taken as the singlet in every method.", "ωB97M-V": 6.93, "PBE0-D3(BJ)": 6.68, "r²SCAN-D4": 6.54, "B2GP-PLYP-D3(BJ)": 6.85}], "agreement": {"margin": 0.05, "all methods": {"on_each_member's_sign": {"agree": 3, "disagree": 0}, "on_each_pair's_order": {"agree": 3, "disagree": 0}}, "PBE0-D3(BJ) against ωB97M-V": {"on_each_member's_sign": {"agree": 3, "disagree": 0}, "on_each_pair's_order": {"agree": 3, "disagree": 0}, "mean_difference": -0.17, "mean_absolute_difference_as_percent_of_the_mean_size": 3.3, "mean_absolute_difference_in_changes_between_members_as_percent_of_their_mean_size": 30.4}, "r²SCAN-D4 against ωB97M-V": {"on_each_member's_sign": {"agree": 3, "disagree": 0}, "on_each_pair's_order": {"agree": 3, "disagree": 0}, "mean_difference": -0.223, "mean_absolute_difference_as_percent_of_the_mean_size": 5.2, "mean_absolute_difference_in_changes_between_members_as_percent_of_their_mean_size": 47.8}, "B2GP-PLYP-D3(BJ) against ωB97M-V": {"on_each_member's_sign": {"agree": 3, "disagree": 0}, "on_each_pair's_order": {"agree": 3, "disagree": 0}, "mean_difference": 0.04, "mean_absolute_difference_as_percent_of_the_mean_size": 1.4, "mean_absolute_difference_in_changes_between_members_as_percent_of_their_mean_size": 18.8}, "CCSD(T) against ωB97M-V": {"on_each_member's_sign": {"agree": 2, "disagree": 0}, "on_each_pair's_order": {"agree": 1, "disagree": 0}, "mean_difference": 0.115, "mean_absolute_difference_as_percent_of_the_mean_size": 1.7, "mean_absolute_difference_in_changes_between_members_as_percent_of_their_mean_size": 9.4}}}, {"quantity": "the adiabatic ionisation energy, in eV", "methods_and_checks": ["Single points in PySCF, in a triple-zeta basis with diffuse functions (quadruple zeta for CCSD(T)), on ωB97X-D3(BJ) structures, with a shared spin–orbit shift and, unless the value is vertical, zero-point energy. A member may never have been made. Each ion has the lowest form that any start reached. Other isomers weren't searched for, and may lie lower. The check that follows covers only the members that are marked as within it. On 23 measured adiabatic ionisation energies of transition metals' compounds (small oxides, carbonyls, Cp compounds and three monofluorides), ωB97M-V is off by a mean of 0.22 eV (2.9%), which passes the limit of 5% that was set beforehand, as do its trends."], "members": [{"member": "Mo(NtBu)", "note": "The methods disagree on the spin of Mo(NtBu): the quintet is lower in PBE0-D3(BJ) and r²SCAN-D4, by up to 0.35 eV. The relaxed Mo(NtBu) is taken as the triplet in every method. In the reference determinant of CCSD(T), Mo(NtBu) is a mixture of spins (⟨S²⟩ is 2.23, against 2.00 for a pure triplet), which makes CCSD(T) and B2GP-PLYP-D3(BJ) less sure. Its own record has more doubts.", "ωB97M-V": 5.99, "PBE0-D3(BJ)": 5.66, "r²SCAN-D4": 5.52, "B2GP-PLYP-D3(BJ)": 6.0, "CCSD(T)": 6.04}, {"member": "Mo(NtBu)(OH)", "note": "In the reference determinant of B2GP-PLYP-D3(BJ), Mo(NtBu)(OH)⁺ is a mixture of spins (⟨S²⟩ is 2.24, against 2.00 for a pure triplet), which makes B2GP-PLYP-D3(BJ) less sure.", "ωB97M-V": 6.98, "PBE0-D3(BJ)": 6.98, "r²SCAN-D4": 6.92, "B2GP-PLYP-D3(BJ)": 6.99, "CCSD(T)": 7.07}, {"member": "Mo(NtBu)(OH)2", "note": "The methods disagree on the spin of Mo(NtBu)(OH)2: the triplet is lower in PBE0-D3(BJ) and r²SCAN-D4, by up to 0.09 eV. The relaxed Mo(NtBu)(OH)2 is taken as the singlet in every method.", "ωB97M-V": 6.8, "PBE0-D3(BJ)": 6.54, "r²SCAN-D4": 6.43, "B2GP-PLYP-D3(BJ)": 6.64}], "agreement": {"margin": 0.05, "all methods": {"on_each_member's_sign": {"agree": 3, "disagree": 0}, "on_each_pair's_order": {"agree": 3, "disagree": 0}}, "PBE0-D3(BJ) against ωB97M-V": {"on_each_member's_sign": {"agree": 3, "disagree": 0}, "on_each_pair's_order": {"agree": 3, "disagree": 0}, "mean_difference": -0.197, "mean_absolute_difference_as_percent_of_the_mean_size": 3.0, "mean_absolute_difference_in_changes_between_members_as_percent_of_their_mean_size": 33.3}, "r²SCAN-D4 against ωB97M-V": {"on_each_member's_sign": {"agree": 3, "disagree": 0}, "on_each_pair's_order": {"agree": 3, "disagree": 0}, "mean_difference": -0.3, "mean_absolute_difference_as_percent_of_the_mean_size": 4.6, "mean_absolute_difference_in_changes_between_members_as_percent_of_their_mean_size": 41.4}, "B2GP-PLYP-D3(BJ) against ωB97M-V": {"on_each_member's_sign": {"agree": 3, "disagree": 0}, "on_each_pair's_order": {"agree": 3, "disagree": 0}, "mean_difference": -0.0467, "mean_absolute_difference_as_percent_of_the_mean_size": 0.9, "mean_absolute_difference_in_changes_between_members_as_percent_of_their_mean_size": 17.2}, "CCSD(T) against ωB97M-V": {"on_each_member's_sign": {"agree": 2, "disagree": 0}, "on_each_pair's_order": {"agree": 1, "disagree": 0}, "mean_difference": 0.07, "mean_absolute_difference_as_percent_of_the_mean_size": 1.1, "mean_absolute_difference_in_changes_between_members_as_percent_of_their_mean_size": 4.0}}}, {"quantity": "the adiabatic electron affinity, in eV", "methods_and_checks": ["Single points in PySCF, in a triple-zeta basis with diffuse functions (quadruple zeta for CCSD(T)), on ωB97X-D3(BJ) structures, with a shared spin–orbit shift and, unless the value is vertical, zero-point energy. A member may never have been made. Each ion has the lowest form that any start reached. Other isomers weren't searched for, and may lie lower. The check that follows covers only the members that are marked as within it. On 36 measured adiabatic electron affinities of transition metals' compounds (mostly oxides and carbonyls, with only two halides), ωB97M-V is off by a mean of 0.20 eV (9.8%), which passes the limit of 12% that was set beforehand, as do its trends."], "members": [{"member": "Mo(NtBu)", "note": "The methods disagree on the spin of Mo(NtBu): the quintet is lower in PBE0-D3(BJ) and r²SCAN-D4, by up to 0.35 eV. The relaxed Mo(NtBu) is taken as the triplet in every method. In PBE0-D3(BJ) and r²SCAN-D4 the adiabatic affinity is above the vertical detachment energy, by up to 0.34 eV in electronic energy, which a method's own lowest structures and states couldn't give. These are single points on ωB97X-D3(BJ)'s, so at least one of the two values is poor there. Its own record has more doubts.", "ωB97M-V": 0.8, "PBE0-D3(BJ)": 0.86, "r²SCAN-D4": 1.02, "B2GP-PLYP-D3(BJ)": 0.62, "CCSD(T)": 0.77}, {"member": "Mo(NtBu)(OH)", "note": "In the reference determinant of B2GP-PLYP-D3(BJ), Mo(NtBu)(OH)⁻ is a mixture of spins (⟨S²⟩ is 2.21, against 2.00 for a pure triplet), which makes B2GP-PLYP-D3(BJ) less sure.", "ωB97M-V": 0.97, "PBE0-D3(BJ)": 0.64, "r²SCAN-D4": 0.56, "B2GP-PLYP-D3(BJ)": 0.89, "CCSD(T)": 0.93}, {"member": "Mo(NtBu)(OH)2", "note": "The methods disagree on the spin of Mo(NtBu)(OH)2: the triplet is lower in PBE0-D3(BJ) and r²SCAN-D4, by up to 0.09 eV. The relaxed Mo(NtBu)(OH)2 is taken as the singlet in every method.", "ωB97M-V": 0.92, "PBE0-D3(BJ)": 0.93, "r²SCAN-D4": 0.92, "B2GP-PLYP-D3(BJ)": 0.85}], "agreement": {"margin": 0.05, "all methods": {"on_each_member's_sign": {"agree": 3, "disagree": 0}, "on_each_pair's_order": {"agree": 0, "disagree": 2, "too_close_to_tell": 1}}, "PBE0-D3(BJ) against ωB97M-V": {"on_each_member's_sign": {"agree": 3, "disagree": 0}, "on_each_pair's_order": {"agree": 1, "disagree": 1, "too_close_to_tell": 1}, "mean_difference": -0.0867, "mean_absolute_difference_as_percent_of_the_mean_size": 14.9, "mean_absolute_difference_in_changes_between_members_as_percent_of_their_mean_size": 229.4}, "r²SCAN-D4 against ωB97M-V": {"on_each_member's_sign": {"agree": 3, "disagree": 0}, "on_each_pair's_order": {"agree": 0, "disagree": 2, "too_close_to_tell": 1}, "mean_difference": -0.0633, "mean_absolute_difference_as_percent_of_the_mean_size": 23.4, "mean_absolute_difference_in_changes_between_members_as_percent_of_their_mean_size": 370.6}, "B2GP-PLYP-D3(BJ) against ωB97M-V": {"on_each_member's_sign": {"agree": 3, "disagree": 0}, "on_each_pair's_order": {"agree": 2, "disagree": 0, "too_close_to_tell": 1}, "mean_difference": -0.11, "mean_absolute_difference_as_percent_of_the_mean_size": 12.3, "mean_absolute_difference_in_changes_between_members_as_percent_of_their_mean_size": 64.7}, "CCSD(T) against ωB97M-V": {"on_each_member's_sign": {"agree": 2, "disagree": 0}, "on_each_pair's_order": {"agree": 1, "disagree": 0}, "mean_difference": -0.035, "mean_absolute_difference_as_percent_of_the_mean_size": 4.0, "mean_absolute_difference_in_changes_between_members_as_percent_of_their_mean_size": 5.9}}}, {"quantity": "the peak of the total cross section for ionisation by electrons, in Å²", "methods_and_checks": ["The binary-encounter-Bethe (BEB) model, on PySCF's Hartree–Fock orbitals with its threshold moved to DFT's ionisation energy, or on G₀W₀'s levels from ωB97X-D3(BJ). Both have core potentials beyond Ne. On 1 measured peak cross section of a transition metal's compound, BEB on Hartree–Fock's levels is off by 0.30 Å² (2.0%), but that is too few to judge."], "members": [{"member": "Mo(NtBu)", "note": "The methods disagree on the spin of Mo(NtBu): the quintet is lower in PBE0-D3(BJ) and r²SCAN-D4, by up to 0.35 eV. The relaxed Mo(NtBu) is taken as the triplet in every method. In the reference determinant of CCSD(T), Mo(NtBu) is a mixture of spins (⟨S²⟩ is 2.23, against 2.00 for a pure triplet), which makes CCSD(T) and B2GP-PLYP-D3(BJ) less sure.", "BEB on Hartree–Fock's levels": 17.2, "BEB on G₀W₀'s levels": 21.1}, {"member": "Mo(NtBu)(OH)", "BEB on Hartree–Fock's levels": 18.9, "BEB on G₀W₀'s levels": 22.2}, {"member": "Mo(NtBu)(OH)2", "note": "The methods disagree on the spin of Mo(NtBu)(OH)2: the triplet is lower in PBE0-D3(BJ) and r²SCAN-D4, by up to 0.09 eV. The relaxed Mo(NtBu)(OH)2 is taken as the singlet in every method.", "BEB on Hartree–Fock's levels": 20.8, "BEB on G₀W₀'s levels": 23.8}], "agreement": {"BEB on G₀W₀'s levels against BEB on Hartree–Fock's levels": {"on_each_member's_sign": {"agree": 3, "disagree": 0}, "on_each_pair's_order": {"agree": 3, "disagree": 0}, "mean_difference": 3.4, "mean_absolute_difference_as_percent_of_the_mean_size": 17.9, "mean_absolute_difference_in_changes_between_members_as_percent_of_their_mean_size": 25.0}}}, {"quantity": "the mean static electronic polarisability, in Å³", "methods_and_checks": ["ωB97M-V without its VV10 term, in PySCF, with all electrons in x2c-TZVPPall and diffuse functions. The polarisability is the electronic part alone, from the dipole in small static fields. The check that follows covers only the members that are marked as within it. On 16 measured polarisabilities (of hydrides, halides, three metallocenes and OsO4), ωB97M-V is off by a mean of 0.31 Å³ (3.6%), which passes the limit of 6% that was set beforehand, as do its trends."], "members": [{"member": "Mo(NtBu)", "note": "The methods disagree on the spin of Mo(NtBu): the quintet is lower in PBE0-D3(BJ) and r²SCAN-D4, by up to 0.35 eV. The relaxed Mo(NtBu) is taken as the triplet in every method. In the reference determinant of CCSD(T), Mo(NtBu) is a mixture of spins (⟨S²⟩ is 2.23, against 2.00 for a pure triplet), which makes CCSD(T) and B2GP-PLYP-D3(BJ) less sure.", "ωB97M-V": 24.5}, {"member": "Mo(NtBu)(OH)", "ωB97M-V": 17.0}, {"member": "Mo(NtBu)(OH)2", "note": "The methods disagree on the spin of Mo(NtBu)(OH)2: the triplet is lower in PBE0-D3(BJ) and r²SCAN-D4, by up to 0.09 eV. The relaxed Mo(NtBu)(OH)2 is taken as the singlet in every method.", "ωB97M-V": 17.0}]}]}